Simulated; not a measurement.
{"formula": "Sr2Pd3ZnAl4", "space_group": "P-4m2", "property": "orbital make-up of the electronic states", "method": {"name": "r²SCAN, with Löwdin's projections of the states", "program": "our DFT code", "known_error": "In our tests on 61 crystals, our DFT code and VASP agreed within 0.05 eV on a centre and 1 point on a share nine times in ten, but another choice of orbitals often changes a share by 10 to 60% of itself, and typically moves a centre by 0.1 eV, or by 0.3 for an early metal's d and 0.7 for a metal's p."}, "notes": ["Our DFT code projects the states on free atoms' orbitals, made orthogonal by Löwdin's method, and our own script averages over energy, so counts and shares are approximate.", "A shell's centre is the mean energy of the middle 80% of its filled states, over all its element's atoms, and its marks are the means around their 10% and 90% points. Its count includes its share of the bonds, so a formally empty shell has one too.", "In our tests against measurement (in arXiv:1505.05245 and arXiv:2007.11150), r²SCAN put the d states of Zn and Cd 1.6 to 3.2 eV too high.", "Energies are from the Fermi level, and states are counted down to −12 eV, or −17 for Zn 3d and Al 3p. A shell may have gaps between its marks, so its centre is a mean and needn't be a level. Weight in a distant band can pull a mark far out, and the centre too.", "Densities of states are of both spins, and are converged to about 5%, except beside narrow peaks and in dips. Those at the Fermi level are averaged over about 0.1 eV, so beside a steep edge they take in its tail.", "The rest of the states lies in shells that aren't named, such as most elements' outer s, or in no orbital, as between the atoms. Most metals' empty p shells aren't projected on, so their neighbours' counts and shares take in part of that weight.", "The empty d shell of Sr is projected on for the shares, and not for the counts.", "The d shell of Sr is wide enough to take in part of the neighbours' states, so its weight at the Fermi level can be too high."], "structure": {"cell": {"a": 4.432, "c": 10.295}, "sites": [["Sr", "2g", 0, 0.5, 0.2447], ["Pd", "1a", 0, 0, 0], ["Pd", "2g", 0, 0.5, 0.6256], ["Zn", "1b", 0.5, 0.5, 0], ["Al", "1c", 0.5, 0.5, 0.5], ["Al", "1d", 0, 0, 0.5], ["Al", "2g", 0, 0.5, 0.8758]], "relaxed_in": "r²SCAN", "starting_structure": "a calculated one from the Alexandria database"}, "values": {"filled_shells": {"Pd 4d": {"electrons_per_atom": 9.4, "centre_eV": -3.58, "lower_mark_eV": -4.7, "upper_mark_eV": -2.4}, "Zn 3d": {"electrons_per_atom": 9.9, "centre_eV": -7.59, "lower_mark_eV": -7.7, "upper_mark_eV": -7.4}, "Al 3p": {"electrons_per_atom": 2.4, "centre_eV": -2.56, "lower_mark_eV": -5.8, "upper_mark_eV": -0.3}}, "states_at_the_fermi_level_per_eV_per_atom": 0.51, "mean_states_per_eV_per_atom_in_ranges_from_the_fermi_level": {"−1.5 to 0 eV": 0.43, "−0.3 to 0 eV": 0.48, "0 to 0.3 eV": 0.55, "0 to 1.5 eV": 0.43}, "shares_at_the_fermi_level_percent": {"Al 3p": 51, "Sr 4d": 22, "Pd 4d": 13, "the rest": 14}, "states_at_the_fermi_level_per_eV_per_atom_of_its_element": {"Sr 4d": 0.56, "Pd 4d": 0.21, "Zn 3d": 0.014, "Al 3p": 0.65}}, "ground_state": {"method": "r²SCAN", "program": "our DFT code", "energy_above_hull_meV_per_atom": 49, "magnetic_order": "none"}, "notes_on_the_results": {"notes": ["Within 1.5 eV of the Fermi level the density of states, per eV and atom and averaged over about 0.1 eV, is highest (0.55) at +0.15 eV. Within 1.5 eV of the Fermi level it is lowest (0.32) at +1.30 eV."]}, "run_times": {"this_property": ["Our DFT code, r²SCAN single point with density of states, 2 runs (10 atoms, 256 k-points, 1,575-point k-mesh for the density of states): 21 to 27 s each on 16 vCPUs (AMD EPYC).", "Of these, the runs added for the analysis of the shells (methods run: r²SCAN) used 5.6 vCPU-minutes.", "Of these, the runs added for the analysis of the Fermi level (methods run: r²SCAN) used 7.2 vCPU-minutes.", "A calculation may also rest on runs that weren't added for it."]}}